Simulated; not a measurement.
{"formula": "Ca6In5Al", "space_group": "Cmmm", "property": "optical response and colour of a metal", "method": {"name": "r²SCAN", "program": "dft", "known_error": "In our tests on 21 metals, its reflectance near 633 nm missed the measured one by 4 percentage points in the median, but by 19 to 28 in copper, TiN and AuAl₂, and in an earlier test by 38 in VN."}, "notes": ["The spectrum is that of independent particles, without local fields or spin–orbit coupling. The free electrons' damping isn't calculated, but taken as 0.1 eV. The transitions between bands are smeared by 0.1 eV, and their lifetimes, which would smooth peaks and dips, are left out.", "A reflectance is a flat surface's at normal incidence, and the colour is that of its mirror reflection in daylight. They and ε are means over polarisations. The film is free-standing and has that mean ε, and the sunlight is AM1.5G. The sphere is far smaller than the wavelength, and a value for a range is a mean over photon energy. The dip is the lowest clear local minimum from 390 to 750 nm, and its place is only rough.", "The lowest plasmon is taken as the first energy at which ε₁ rises through zero with an ε₂ under 2, or under 5 if that zero is sharp. The strongest peak of energy loss can lie far higher. Over 8 eV ε₁ often grazes zero, so the plasmon can be many eV wide, and another zero could have counted. Its energy hasn't been tested against measurement."], "values": {"unscreened_plasma_energy_of_free_electrons_eV": 6.04, "least_unscreened_plasma_energy_over_polarisations_eV": 5.91, "polarisation_of_plasmon_and_onset": "none, as they are those of the mean ε", "lowest_plasmon_eV": 10.73, "interband_onset_eV": null, "reflectance_percent": {"450 nm": 60, "550 nm": 56, "633 nm": 67, "650 nm": 67}, "permittivity_at_633_nm": {"ε1": -11, "ε2": 13}, "dip_in_reflectance": {"wavelength_nm": 520, "reflectance_percent": 49}, "interband_ε2": {"0.5 eV": 3.7, "0.75 eV": 7.8, "1 eV": 12, "1.25 eV": 14, "1.5 eV": 21, "2 eV": 11, "3 eV": 8.3, "5 eV": 5.3}, "plasmonic_quality_−ε1/ε2_at_633_nm": 0.83, "colour_CIELAB": {"L*": 81, "a*": 10, "b*": -1, "C*": 10}, "sunlight_absorbed_by_an_opaque_piece_percent": 33, "daylight_through_a_10_nm_film_percent": 37, "width_of_hyperbolic_range_eV": 0.0, "absorption_of_a_small_sphere_in_water_um2_per_um3": {"400 to 700 nm": 22, "700 to 1350 nm": 6.4}, "mean_interband_ε2_from_800_to_2500_nm": 12}, "structure": {"cell": {"a": 5.395, "b": 16.19, "c": 7.64}, "sites": [["Ca", "4k", 0, 0, 0.2527], ["Ca", "8n", 0, 0.3347, 0.252], ["In", "2b", 0.5, 0, 0], ["In", "4i", 0, 0.1674, 0], ["In", "4j", 0, 0.1658, 0.5], ["Al", "2c", 0.5, 0, 0.5]], "relaxed_in": "r²SCAN", "starting_structure": "a calculated one from the Alexandria database"}, "ground_state": {"method": "r²SCAN", "program": "dft", "energy_above_hull_meV_per_atom": 29, "magnetic_order": "none"}, "notes_on_the_results": {"notes": ["The free electrons' plasma energy is 6.04 eV (6.1 along a, 6.1 along b and 5.9 along c). With the transitions between bands, the lowest plasmon lies at 10.73 eV, where the mean ε₁ rises through zero and ε₂, with the free electrons' part, is 0.37.", "Up to 8 eV, the mean ε₂ of the transitions between bands has local peaks of 20 at 1.5 eV, 13 at 2.6 eV, 5.3 at 5.0 eV and 2.5 at 7.4 eV. It is already over 1 at 0.3 eV, the lowest energy that is looked at, so no onset is given. A clear window, in which it stays under 1 just above the plasmon, is looked for only where the plasmon lies under 5 eV.", "Between 0.5 and 5 eV, a small sphere of it in water absorbs with its most prominent peak at 4.48 eV, where its cross-section for each volume is 106 μm² per μm³ and ε is −2.0 + 3.9i. The sphere's plasmon needs ε₁ near −3.5 and a small ε₂."]}, "run_times": {"this_property": ["r²SCAN single point with independent-particle optics (12 atoms, 200 k-points, 100-point k-mesh for the optics, 188 bands, k·p interpolation between the k-points): 2.6 min on 4 vCPUs (AMD EPYC)."]}}